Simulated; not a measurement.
{"formula": "Cr5Co6Ru", "space_group": "Cmmm", "property": "magnetic ground state among collinear orders", "method": {"name": "r²SCAN", "program": "dft", "known_error": "On metals of V to Ni other than oxides and halides in our tests, it told rightly whether a magnet has a net moment or is an antiferromagnet in 82 of 96, made strong magnets' net moments 14% too large on average, and gave moments to 13 of 22 that have no magnetic order. Its competing phases and elements may have used any of our builds. Put on one zero, their energies agreed within 0.13 meV per atom in nine of ten, but about one magnetic run in fifty ended in another state."}, "notes": ["The moments are spins alone, and a site's is that within a sphere whose radius is about 0.4 of its atom's shortest bond.", "A label such as Cr1 counts that element's sites, in the structure's order.", "The polarisation is averaged over about 0.1 eV.", "Moments that are too large can reverse the polarisation's sign, as they do in iron.", "r²SCAN puts the magnetic metals Cr, Fe and Co too low in energy beside many of their compounds, so one that has been made can seem unstable, most of all where that element is among its competing phases.", "In our tests r²SCAN made most magnetic metals' net moments too large, a few by over half. A weak moment can be several times too large, and even a large one may not be real."], "caution": "Some of these results are doubtful; see the notes after them.", "values": {"magnetic_order": "ferromagnetic", "kind_of_order_is_decided_in_this_method": true, "net_moment_μB_per_formula_unit": 19.64, "magnetisation_T": 1.63, "site_moments_μB": {"Cr1": 1.94, "Cr2": 1.82, "Cr3": 2.09, "Co1": 1.56, "Co2": 1.42, "Ru": 1.09}, "spin_polarisation_at_fermi_level_percent": 67, "list_of_orders": [{"order": "parallel spins", "energy_meV_per_magnetic_atom": 0}, {"order": "spins opposed in none of the Co2–Cr1 pairs at 2.47 Å, 1/3 of the Co2–Cr2 pairs at 2.49 Å and none of the Co1–Cr1 pairs at 2.49 Å", "energy_meV_per_magnetic_atom": 13.5}, {"order": "spins opposed in all of the Co2–Cr1 pairs at 2.47 Å, none of the Co2–Cr2 pairs at 2.49 Å and all of the Co1–Cr1 pairs at 2.49 Å", "energy_meV_per_magnetic_atom": 26}, {"order": "Co and Ru opposed to Cr (spins opposed in all of the Co2–Cr1 pairs at 2.47 Å, all of the Co2–Cr2 pairs at 2.49 Å and all of the Co1–Cr1 pairs at 2.49 Å) (2.4 to 2.8 μB on Cr)", "energy_meV_per_magnetic_atom": 258}]}, "structure": {"cell": {"a": 4.048, "b": 12.141, "c": 5.721}, "sites": [["Cr", "2a", 0, 0, 0], ["Cr", "4i", 0, 0.3323, 0], ["Cr", "4j", 0, 0.3306, 0.5], ["Co", "4l", 0, 0.5, 0.2483], ["Co", "8n", 0, 0.1666, 0.2477], ["Ru", "2d", 0, 0, 0.5]], "relaxed_in": "r²SCAN", "starting_structure": "a calculated one from the Alexandria database"}, "ground_state": {"method": "r²SCAN", "program": "dft", "energy_above_hull_meV_per_atom": 181}, "notes_on_the_results": {"notes": ["By their coarse meshes of k-points, the list's energies can be several meV off.", "The crystal's relaxation moved far from the starting structure.", "The crystal's relaxation began in space group P2/m with 12 atoms in the primitive cell, and ended within 0.03 Å of the higher symmetry of space group Cmmm.", "This is the lowest state found from 102 collinear starts. The list's distances and energies, per Cr or Co or Ru atom, are from rougher runs with fewer k-points, on one structure from earlier in the search, far from the final one. With the two compared states relaxed and with the full k-points, the best other state lies 16.6 meV per Cr or Co or Ru atom higher. The list leaves out further states, from +41 up.", "The ground state leaves out spin–orbit coupling, which is strong on Ru, and can change or remove the moments, and with them the order and any gap."]}}